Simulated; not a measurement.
{"formula": "CaTi2Pt2", "space_group": "I4/mmm", "property": "orbital make-up of the electronic states", "method": {"name": "r²SCAN, with Löwdin's projections of the states", "program": "our DFT code", "known_error": "In our tests on 61 crystals, our DFT code and VASP agreed within 0.05 eV on a centre and 1 point on a share nine times in ten, but another choice of orbitals often changes a share by 10 to 60% of itself, and typically moves a centre by 0.1 eV, or by 0.3 for an early metal's d and 0.7 for a metal's p."}, "notes": ["Our DFT code projects the states on free atoms' orbitals, made orthogonal by Löwdin's method, and our own script averages over energy, so counts and shares are approximate.", "A shell's centre is the mean energy of the middle 80% of its filled states, over all its element's atoms, and its marks are the means around their 10% and 90% points. Its count includes its share of the bonds, so a formally empty shell has one too.", "Energies are from the Fermi level, and states are counted down to −12 eV, or −17 for Ti 3d. A shell may have gaps between its marks, so its centre is a mean and needn't be a level. Weight in a distant band can pull a mark far out, and the centre too.", "Densities of states are of both spins, and are converged to about 5%, except beside narrow peaks and in dips. Those at the Fermi level are averaged over about 0.1 eV, so beside a steep edge they take in its tail.", "The rest of the states lies in shells that aren't named, such as most elements' outer s, or in no orbital, as between the atoms. Most metals' empty p shells aren't projected on, so their neighbours' counts and shares take in part of that weight.", "The empty d shell of Ca is projected on for the shares, and not for the counts.", "The d shell of Ca is wide enough to take in part of the neighbours' states, so its weight at the Fermi level can be too high.", "These states are calculated without spin–orbit coupling, which would split Pt 5d."], "values": {"filled_shells": {"Ti 3d": {"electrons_per_atom": 2.9, "centre_eV": -2.29, "lower_mark_eV": -4.9, "upper_mark_eV": -0.4}, "Pt 5d": {"electrons_per_atom": 8.9, "centre_eV": -4.42, "lower_mark_eV": -5.2, "upper_mark_eV": -3.3}}, "states_at_the_fermi_level_per_eV_per_atom": 0.53, "mean_states_per_eV_per_atom_in_ranges_from_the_fermi_level": {"−1.5 to 0 eV": 0.57, "−0.3 to 0 eV": 0.39, "0 to 0.3 eV": 0.79, "0 to 1.5 eV": 1.31}, "shares_at_the_fermi_level_percent": {"Ti 3d": 54, "Ca 3d": 15, "Pt 5d": 7, "the rest": 25}, "states_at_the_fermi_level_per_eV_per_atom_of_its_element": {"Ca 3d": 0.39, "Ti 3d": 0.71, "Pt 5d": 0.09}}, "structure": {"cell": {"a": 4.369, "c": 10.52}, "sites": [["Ca", "2a", 0, 0, 0], ["Ti", "4d", 0, 0.5, 0.25], ["Pt", "4e", 0, 0, 0.3749]], "relaxed_in": "r²SCAN", "starting_structure": "a calculated one from the Alexandria database"}, "ground_state": {"method": "r²SCAN", "program": "our DFT code", "energy_above_hull_meV_per_atom": 7, "magnetic_order": "none"}, "notes_on_the_results": {"notes": ["Within 1.5 eV of the Fermi level the density of states, per eV and atom and averaged over about 0.1 eV, is highest (2.55) at +1.10 eV. It stays above half of that from +0.68 to +1.28 eV. Within 1.5 eV of the Fermi level it is lowest (0.31) at −1.35 eV."]}, "run_times": {"this_property": ["Our DFT code, r²SCAN single point with density of states, 2 runs (5 atoms, 9×9×9 k-mesh, 16×16×16 k-mesh for the density of states): 32 to 34 s each on 4 vCPUs (AMD EPYC).", "Of these, the runs added for the analysis of the shells (methods run: r²SCAN) used 2.1 vCPU-minutes.", "Of these, the runs added for the analysis of the Fermi level (methods run: r²SCAN) used 2.3 vCPU-minutes.", "A calculation may also rest on runs that weren't added for it."]}}